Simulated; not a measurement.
{"formula": "Rb4N2Br3", "space_group": "C2/c", "property": "Bader charges", "method": {"name": "r²SCAN+rVV10, with Bader's analysis of the density", "program": "our DFT code", "known_error": "In our tests on over 100 crystals, our DFT code's and VASP's mean charges of an element differed by 0.01 e in the median, and by about 0.3 e at most, in perchlorates, where our DFT code's match a calculation with all the electrons."}, "notes": ["A Bader charge is not an oxidation state: in a salt it's usually smaller, and in an alloy it also counts how the atoms share the space.", "Our own script averages the atoms' charges, and gives any maximum of the density on a bond between two like atoms of a non-metal or metalloid to those atoms.", "The remaining notes are on the crystal's structure and ground state.", "r²SCAN+rVV10 can choose the wrong magnetic order, or give one to a crystal that really has none."], "caution": "The crystal's structure or ground state is in some doubt; see the notes after the results.", "values": {"mean_charges_e": {"Rb": 0.84, "N": -0.42, "Br": -0.84}, "mean_basin_volumes_Å3": {"Rb": 29.0, "N": 19.2, "Br": 46.8}}, "structure": {"cell": {"a": 16.001, "b": 9.201, "c": 8.492, "beta": 93.86}, "sites": [["Rb", "8f", 0.0489, 0.2238, 0.0077], ["Rb", "8f", 0.2185, 0.4262, 0.3043], ["N", "8f", 0.2249, 0.2879, 0.9679], ["Br", "4e", 0, 0.5056, 0.25], ["Br", "8f", 0.1322, 0.0994, 0.3816]], "relaxed_in": "r²SCAN+rVV10", "starting_structure": "a calculated one from the Alexandria database"}, "ground_state": {"method": "r²SCAN+rVV10", "program": "our DFT code", "energy_above_hull_meV_per_atom": 51, "magnetic_order": "ferromagnetic", "kind_of_order_is_decided_in_this_method": false}, "notes_on_the_results": {"notes": ["The basins leave out 6% of the cell, where the density is under 0.001 electrons per bohr³.", "The remaining notes are on the crystal's structure and ground state.", "The magnetic order is undecided, since a rougher run with opposed spins, which are slight within the atomic spheres, ended near or below parallel spins and wasn't followed up.", "Where a spin is spread over several atoms, as here, the gap in r²SCAN+rVV10 was typically about half of HSE06's in our tests."]}, "run_times": {"this_property": ["Our DFT code, r²SCAN+rVV10 single point with Bader charges (18 atoms, 72 k-points, spin-polarised): 69 s on 16 vCPUs (Intel Xeon)."]}}